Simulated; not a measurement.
{"material": "Si₀.₆₂₅Ge₀.₂₅Sn₀.₁₂₅/Ge on Ge(110)", "family": "junctions of silicon, germanium and tin", "design": {"substrate": "Ge", "face": "110", "first": "Si0.625Ge0.25Sn0.125", "second": "Ge"}, "junction": "Si₀.₆₂₅Ge₀.₂₅Sn₀.₁₂₅/Ge on Ge(110)", "substrate": "Ge", "face": "110", "method": "VASP. Each layer is strained to the substrate's lattice and relaxed in r²SCAN+rVV10. Its band edges are HSE06's, plus the shift that spin–orbit coupling gives the valence edge in r²SCAN. A superlattice of the two, relaxed in r²SCAN, lines them up. An alloy's conduction edge is the centre of its lowest unfolded valley. Its valence edge comes from the centre of its cell's three top levels, split again by the standard three-band formula, with its parents' calculated splitting under this strain and the cell's own strength of spin–orbit coupling.", "check_against_measurements": {"summary": "Against 19 measured junctions on (001), the barrier for holes missed by 0.10 eV on average, which passed narrowly. Most were measured by only one laboratory each, 17 have pure silicon as one side, and only three differ in tin, by up to 10%. The four barriers for electrons all join silicon to alloys with at most 35% germanium, so those in germanium-rich or tin alloys are unchecked, as are junctions of germanium with its tin alloys, the (110) face and the gaps.", "properties": {"barrier for holes": {"bar": "met", "least_change_taken_as_resolved": "0.2 eV"}, "barrier for electrons": {"bar": "missed, with only four measured junctions against the six needed, though those were 0.05 eV off on average", "least_change_taken_as_resolved": "0.2 eV"}}}, "limits": "The atoms are at rest and the interfaces abrupt. Each layer is taken as coherent and uniform, whether or not it could be grown so. This method's gaps are mostly too small, by up to about 0.3 eV in cubic III–V compounds, 0.5 in cubic II–VI ones and 0.9 in ZnO, so it can close a narrow gap that is really open. Against the centre of the top levels in cells of 256 atoms, in r²SCAN without spin–orbit coupling, an alloy's valence edge was mostly within 0.04 eV, but up to 0.12 too low in alloys of very unlike anions, whose highest, partly localised level lay up to 0.18 above it. The small cell also mixes the valleys, so the conduction edge can lie 0.3 eV above the cell's lowest level, and is then uncertain by about 0.1.", "definition": "A barrier is the step in energy that a carrier meets in passing from the first layer into the second, as the mean of the superlattice's two interfaces. For electrons it is the second layer's conduction edge less the first's, and for holes the first layer's valence edge less the second's.", "barriers_eV": {"HSE06": {"electrons": 0.194, "holes": -0.271}, "HSE06 with spin–orbit coupling": {"electrons": 0.194, "holes": -0.305}}, "alignment_as_calculated": "of type II, with electrons in the first layer and holes in the second, whose edges lie 0.52 eV apart, though its smaller barrier is near enough to zero for the method's error to change the type", "first_layer": {"material": "Si0.625Ge0.25Sn0.125", "cell": "one special quasirandom structure of 32 atoms", "unstrained_a_by_Vegards_law_A": 5.624, "mean_strain_in_plane_percent": 0.46, "strain_along_growth_axis_percent": -0.38, "mean_tensile_stress_in_plane_GPa": 1.1, "mean_bond_lengths_A": {"Ge–Ge": 2.486, "Ge–Sn": 2.576, "Si–Ge": 2.417, "Si–Si": 2.379, "Si–Sn": 2.553, "Sn–Sn": 2.703}, "band_gap_eV": {"HSE06": 0.889, "HSE06 with spin–orbit coupling": 0.828}, "HSE06_valleys_above_conduction_edge_eV": {"Δ": [0.05, 0.04, 0.0], "X": [0.11, 0.13, 0.05], "L": [0.38, 0.37, 0.49, 0.45], "Γ": [1.32]}, "splitting_of_top_two_valence_bands_from_its_parents_under_this_strain_eV": 0.04, "small_cells_own_highest_level_above_the_valence_edge_eV": 0.031, "structure_before_relaxing": {"cell_A": [[7.99, 0.0, 0.0], [0.0, 11.3, 0.0], [0.0, 0.0, 7.932]], "symbols": ["Ge", "Si", "Si", "Si", "Si", "Sn", "Ge", "Sn", "Si", "Si", "Si", "Si", "Si", "Si", "Si", "Si", "Ge", "Ge", "Si", "Si", "Ge", "Si", "Sn", "Ge", "Sn", "Si", "Si", "Si", "Si", "Si", "Ge", "Ge"], "positions_A": [[0.0, 0.0, 0.991], [0.0, 1.412, 2.974], [1.998, 2.825, 2.974], [1.998, 4.238, 0.991], [0.0, 0.0, 4.957], [0.0, 1.412, 6.94], [1.998, 2.825, 6.94], [1.998, 4.238, 4.957], [0.0, 5.65, 0.991], [0.0, 7.062, 2.974], [1.998, 8.475, 2.974], [1.998, 9.888, 0.991], [0.0, 5.65, 4.957], [0.0, 7.062, 6.94], [1.998, 8.475, 6.94], [1.998, 9.888, 4.957], [3.995, 0.0, 0.991], [3.995, 1.412, 2.974], [5.993, 2.825, 2.974], [5.993, 4.238, 0.991], [3.995, 0.0, 4.957], [3.995, 1.412, 6.94], [5.993, 2.825, 6.94], [5.993, 4.238, 4.957], [3.995, 5.65, 0.991], [3.995, 7.062, 2.974], [5.993, 8.475, 2.974], [5.993, 9.888, 0.991], [3.995, 5.65, 4.957], [3.995, 7.062, 6.94], [5.993, 8.475, 6.94], [5.993, 9.888, 4.957]]}, "structure_after_relaxing": {"cell_A": [[7.99, 0.0, 0.0], [0.0, 11.3, 0.0], [0.0, 0.0, 7.924]], "symbols": ["Ge", "Si", "Si", "Si", "Si", "Sn", "Ge", "Sn", "Si", "Si", "Si", "Si", "Si", "Si", "Si", "Si", "Ge", "Ge", "Si", "Si", "Ge", "Si", "Sn", "Ge", "Sn", "Si", "Si", "Si", "Si", "Si", "Ge", "Ge"], "positions_A": [[-0.007, -0.164, 1.131], [-0.008, 1.377, 2.985], [1.945, 2.73, 2.884], [1.895, 4.182, 1.045], [0.04, -0.11, 4.803], [0.065, 1.254, 6.913], [2.084, 2.808, 7.037], [2.011, 4.297, 4.915], [0.03, 5.668, 1.018], [0.009, 7.114, 2.952], [1.998, 8.466, 2.984], [2.003, 9.79, 1.021], [-0.065, 5.805, 4.933], [0.013, 7.063, 6.956], [1.972, 8.482, 6.911], [1.962, 9.836, 4.909], [3.988, -0.088, 0.994], [4.001, 1.439, 2.943], [6.044, 2.825, 2.97], [6.114, 4.278, 1.122], [3.944, -0.026, 4.951], [3.925, 1.315, 6.965], [5.91, 2.898, 6.928], [5.985, 4.401, 4.82], [3.978, 5.683, 1.037], [3.994, 7.222, 3.058], [5.995, 8.463, 2.946], [5.975, 9.828, 1.034], [4.063, 5.832, 4.91], [3.983, 7.167, 6.847], [6.018, 8.486, 6.955], [6.019, 9.879, 4.901]]}}, "second_layer": {"material": "Ge", "cell": "four atoms", "unstrained_a_by_Vegards_law_A": 5.65, "mean_strain_in_plane_percent": 0.0, "strain_along_growth_axis_percent": -0.0, "mean_tensile_stress_in_plane_GPa": -0.1, "mean_bond_lengths_A": {"Ge–Ge": 2.447}, "band_gap_eV": {"HSE06": 0.812, "HSE06 with spin–orbit coupling": 0.716}, "HSE06_valleys_above_conduction_edge_eV": {"L": [-0.0, -0.0, 0.0, 0.0], "Γ": [0.09], "Δ": [0.24, 0.24, 0.24], "X": [0.44, 0.44, 0.44]}, "r2SCAN_splitting_of_top_two_valence_bands_eV": 0.0, "structure_before_relaxing": {"cell_A": [[3.995, 0.0, 0.0], [0.0, 5.65, 0.0], [0.0, 0.0, 3.995]], "symbols": ["Ge", "Ge", "Ge", "Ge"], "positions_A": [[0.0, 0.0, 0.999], [0.0, 1.412, 2.996], [1.998, 2.825, 2.996], [1.998, 4.238, 0.999]]}, "structure_after_relaxing": {"cell_A": [[3.995, 0.0, 0.0], [0.0, 5.65, 0.0], [0.0, 0.0, 3.995]], "symbols": ["Ge", "Ge", "Ge", "Ge"], "positions_A": [[0.0, 0.0, 0.999], [0.0, 1.412, 2.996], [1.998, 2.825, 2.996], [1.998, 4.238, 0.999]]}}, "superlattice_before_relaxing": {"cell_A": [[7.99, 0.0, 0.0], [0.0, 11.3, 0.0], [0.0, 0.0, 31.828]], "symbols": ["Ge", "Si", "Si", "Si", "Si", "Sn", "Ge", "Sn", "Si", "Si", "Si", "Si", "Si", "Si", "Si", "Si", "Ge", "Ge", "Si", "Si", "Ge", "Si", "Sn", "Ge", "Sn", "Si", "Si", "Si", "Si", "Si", "Ge", "Ge", "Ge", "Si", "Si", "Si", "Si", "Sn", "Ge", "Sn", "Si", "Si", "Si", "Si", "Si", "Si", "Si", "Si", "Ge", "Ge", "Si", "Si", "Ge", "Si", "Sn", "Ge", "Sn", "Si", "Si", "Si", "Si", "Si", "Ge", "Ge", "Ge", "Ge", "Ge", "Ge", "Ge", "Ge", "Ge", "Ge", "Ge", "Ge", "Ge", "Ge", "Ge", "Ge", "Ge", "Ge", "Ge", "Ge", "Ge", "Ge", "Ge", "Ge", "Ge", "Ge", "Ge", "Ge", "Ge", "Ge", "Ge", "Ge", "Ge", "Ge", "Ge", "Ge", "Ge", "Ge", "Ge", "Ge", "Ge", "Ge", "Ge", "Ge", "Ge", "Ge", "Ge", "Ge", "Ge", "Ge", "Ge", "Ge", "Ge", "Ge", "Ge", "Ge", "Ge", "Ge", "Ge", "Ge", "Ge", "Ge", "Ge", "Ge", "Ge", "Ge"], "positions_A": [[7.984, 11.136, 1.131], [7.983, 1.377, 2.985], [1.945, 2.73, 2.884], [1.895, 4.182, 1.045], [0.04, 11.19, 4.803], [0.065, 1.254, 6.913], [2.084, 2.808, 7.037], [2.011, 4.297, 4.915], [0.03, 5.668, 1.018], [0.009, 7.114, 2.952], [1.998, 8.466, 2.984], [2.003, 9.79, 1.021], [7.926, 5.805, 4.933], [0.013, 7.063, 6.956], [1.972, 8.482, 6.911], [1.962, 9.836, 4.909], [3.988, 11.212, 0.994], [4.001, 1.439, 2.943], [6.044, 2.825, 2.97], [6.114, 4.278, 1.122], [3.944, 11.274, 4.951], [3.925, 1.315, 6.965], [5.91, 2.898, 6.928], [5.985, 4.401, 4.82], [3.978, 5.683, 1.037], [3.994, 7.222, 3.058], [5.995, 8.463, 2.946], [5.975, 9.828, 1.034], [4.063, 5.832, 4.91], [3.983, 7.167, 6.847], [6.018, 8.486, 6.955], [6.019, 9.879, 4.901], [7.984, 11.136, 9.054], [7.983, 1.377, 10.908], [1.945, 2.73, 10.808], [1.895, 4.182, 8.968], [0.04, 11.19, 12.726], [0.065, 1.254, 14.836], [2.084, 2.808, 14.961], [2.011, 4.297, 12.839], [0.03, 5.668, 8.942], [0.009, 7.114, 10.875], [1.998, 8.466, 10.907], [2.003, 9.79, 8.944], [7.926, 5.805, 12.857], [0.013, 7.063, 14.88], [1.972, 8.482, 14.834], [1.962, 9.836, 12.833], [3.988, 11.212, 8.918], [4.001, 1.439, 10.867], [6.044, 2.825, 10.894], [6.114, 4.278, 9.046], [3.944, 11.274, 12.874], [3.925, 1.315, 14.888], [5.91, 2.898, 14.851], [5.985, 4.401, 12.744], [3.978, 5.683, 8.961], [3.994, 7.222, 10.982], [5.995, 8.463, 10.87], [5.975, 9.828, 8.958], [4.063, 5.832, 12.834], [3.983, 7.167, 14.771], [6.018, 8.486, 14.878], [6.019, 9.879, 12.825], [7.99, 0.0, 16.846], [7.99, 1.412, 18.844], [1.998, 2.825, 18.844], [1.998, 4.238, 16.846], [7.99, 0.0, 20.841], [7.99, 1.412, 22.839], [1.998, 2.825, 22.839], [1.998, 4.238, 20.841], [7.99, 0.0, 24.836], [7.99, 1.412, 26.834], [1.998, 2.825, 26.834], [1.998, 4.238, 24.836], [7.99, 0.0, 28.832], [7.99, 1.412, 30.829], [1.998, 2.825, 30.829], [1.998, 4.238, 28.832], [7.99, 5.65, 16.846], [7.99, 7.062, 18.844], [1.998, 8.475, 18.844], [1.998, 9.888, 16.846], [7.99, 5.65, 20.841], [7.99, 7.062, 22.839], [1.998, 8.475, 22.839], [1.998, 9.888, 20.841], [7.99, 5.65, 24.836], [7.99, 7.062, 26.834], [1.998, 8.475, 26.834], [1.998, 9.888, 24.836], [7.99, 5.65, 28.832], [7.99, 7.062, 30.829], [1.998, 8.475, 30.829], [1.998, 9.888, 28.832], [3.995, 0.0, 16.846], [3.995, 1.412, 18.844], [5.993, 2.825, 18.844], [5.993, 4.238, 16.846], [3.995, 0.0, 20.841], [3.995, 1.412, 22.839], [5.993, 2.825, 22.839], [5.993, 4.238, 20.841], [3.995, 0.0, 24.836], [3.995, 1.412, 26.834], [5.993, 2.825, 26.834], [5.993, 4.238, 24.836], [3.995, 0.0, 28.832], [3.995, 1.412, 30.829], [5.993, 2.825, 30.829], [5.993, 4.238, 28.832], [3.995, 5.65, 16.846], [3.995, 7.062, 18.844], [5.993, 8.475, 18.844], [5.993, 9.888, 16.846], [3.995, 5.65, 20.841], [3.995, 7.062, 22.839], [5.993, 8.475, 22.839], [5.993, 9.888, 20.841], [3.995, 5.65, 24.836], [3.995, 7.062, 26.834], [5.993, 8.475, 26.834], [5.993, 9.888, 24.836], [3.995, 5.65, 28.832], [3.995, 7.062, 30.829], [5.993, 8.475, 30.829], [5.993, 9.888, 28.832]]}, "superlattice_after_relaxing": {"cell_A": [[7.99, 0.0, 0.0], [0.0, 11.3, 0.0], [0.0, 0.0, 31.828]], "symbols": ["Ge", "Si", "Si", "Si", "Si", "Sn", "Ge", "Sn", "Si", "Si", "Si", "Si", "Si", "Si", "Si", "Si", "Ge", "Ge", "Si", "Si", "Ge", "Si", "Sn", "Ge", "Sn", "Si", "Si", "Si", "Si", "Si", "Ge", "Ge", "Ge", "Si", "Si", "Si", "Si", "Sn", "Ge", "Sn", "Si", "Si", "Si", "Si", "Si", "Si", "Si", "Si", "Ge", "Ge", "Si", "Si", "Ge", "Si", "Sn", "Ge", "Sn", "Si", "Si", "Si", "Si", "Si", "Ge", "Ge", "Ge", "Ge", "Ge", "Ge", "Ge", "Ge", "Ge", "Ge", "Ge", "Ge", "Ge", "Ge", "Ge", "Ge", "Ge", "Ge", "Ge", "Ge", "Ge", "Ge", "Ge", "Ge", "Ge", "Ge", "Ge", "Ge", "Ge", "Ge", "Ge", "Ge", "Ge", "Ge", "Ge", "Ge", "Ge", "Ge", "Ge", "Ge", "Ge", "Ge", "Ge", "Ge", "Ge", "Ge", "Ge", "Ge", "Ge", "Ge", "Ge", "Ge", "Ge", "Ge", "Ge", "Ge", "Ge", "Ge", "Ge", "Ge", "Ge", "Ge", "Ge", "Ge", "Ge", "Ge"], "positions_A": [[7.974, 11.261, 1.013], [7.977, 1.375, 2.968], [1.941, 2.715, 2.868], [1.862, 4.15, 1.018], [0.041, 11.164, 4.769], [0.063, 1.256, 6.871], [2.084, 2.812, 7.005], [2.014, 4.308, 4.881], [-0.003, 5.605, 1.08], [-0.007, 7.105, 2.958], [1.984, 8.469, 2.96], [1.987, 9.881, 1.058], [7.924, 5.809, 4.933], [0.013, 7.06, 6.948], [1.97, 8.473, 6.904], [1.963, 9.811, 4.905], [4.004, 11.233, 1.022], [4.003, 1.436, 2.966], [6.042, 2.806, 2.96], [6.122, 4.148, 1.035], [3.936, 11.259, 4.951], [3.921, 1.314, 6.948], [5.904, 2.902, 6.884], [5.977, 4.42, 4.78], [3.993, 5.574, 1.049], [3.998, 7.218, 3.005], [6.002, 8.475, 2.922], [5.998, 9.865, 1.02], [4.06, 5.857, 4.887], [3.981, 7.163, 6.844], [6.017, 8.478, 6.945], [6.013, 9.866, 4.892], [7.985, 11.142, 9.025], [7.984, 1.368, 10.894], [1.941, 2.727, 10.783], [1.892, 4.178, 8.944], [0.044, 11.201, 12.737], [0.072, 1.304, 14.842], [2.121, 2.819, 14.935], [2.012, 4.299, 12.808], [0.029, 5.663, 8.917], [0.01, 7.114, 10.835], [1.995, 8.468, 10.873], [2.004, 9.794, 8.919], [7.926, 5.804, 12.803], [0.013, 7.105, 14.782], [1.993, 8.457, 14.76], [1.971, 9.839, 12.792], [3.988, 11.214, 8.898], [4.001, 1.445, 10.837], [6.049, 2.819, 10.859], [6.116, 4.271, 9.013], [3.946, 11.27, 12.83], [3.932, 1.312, 14.833], [5.888, 2.913, 14.814], [5.987, 4.401, 12.7], [3.978, 5.677, 8.961], [3.995, 7.227, 10.985], [5.999, 8.466, 10.843], [5.976, 9.831, 8.935], [4.068, 5.823, 12.835], [3.987, 7.114, 14.814], [6.002, 8.472, 14.828], [6.017, 9.884, 12.794], [8.004, -0.129, 16.968], [7.998, 1.418, 18.86], [2.002, 2.844, 18.858], [2.029, 4.28, 16.876], [7.987, 0.029, 20.873], [7.989, 1.412, 22.88], [1.996, 2.82, 22.873], [1.994, 4.225, 20.874], [7.99, -0.005, 24.866], [7.988, 1.422, 26.85], [2.001, 2.829, 26.859], [1.999, 4.242, 24.861], [7.988, -0.009, 28.824], [7.989, 1.364, 30.827], [1.967, 2.814, 30.861], [1.996, 4.232, 28.863], [8.02, 5.715, 16.779], [8.006, 7.07, 18.833], [2.011, 8.475, 18.87], [2.017, 9.789, 16.808], [7.991, 5.645, 20.837], [7.992, 7.065, 22.842], [1.998, 8.486, 22.842], [1.996, 9.919, 20.846], [7.992, 5.659, 24.859], [7.99, 7.061, 26.874], [2.001, 8.471, 26.87], [1.997, 9.881, 24.863], [7.991, 5.651, 28.884], [7.992, 7.017, 30.928], [1.974, 8.499, 30.905], [1.988, 9.883, 28.875], [3.98, -0.027, 16.817], [3.993, 1.417, 18.814], [5.994, 2.846, 18.848], [5.978, 4.374, 16.932], [4.003, 0.02, 20.837], [3.998, 1.412, 22.857], [5.996, 2.824, 22.881], [5.999, 4.218, 20.874], [3.996, -0.004, 24.858], [3.995, 1.406, 26.862], [5.988, 2.834, 26.869], [5.991, 4.247, 24.868], [3.995, 0.002, 28.875], [3.992, 1.411, 30.886], [6.019, 2.811, 30.876], [5.99, 4.236, 28.879], [3.977, 5.766, 16.834], [3.985, 7.068, 18.892], [5.984, 8.457, 18.87], [5.971, 9.845, 16.864], [3.998, 5.625, 20.859], [3.996, 7.067, 22.836], [5.994, 8.482, 22.85], [5.999, 9.9, 20.85], [3.993, 5.658, 24.836], [3.993, 7.053, 26.835], [5.987, 8.469, 26.864], [5.993, 9.881, 24.863], [3.99, 5.656, 28.834], [3.989, 7.116, 30.786], [6.013, 8.484, 30.882], [5.999, 9.881, 28.865]]}, "run_times": ["r²SCAN+rVV10 relaxation of a strained layer in VASP, 2 runs (4 to 32 atoms): 65 to 1,142 s each on 16 vCPUs (AMD EPYC, Intel Xeon).", "r²SCAN and HSE06 levels of a strained layer in VASP, 2 runs (4 to 32 atoms): 246 to 1,056 s each on 16 vCPUs (AMD EPYC, Intel Xeon).", "r²SCAN levels of a strained layer, without and with spin–orbit coupling, in VASP, 2 runs (4 to 32 atoms): 62 to 676 s each on 16 vCPUs (AMD EPYC, Intel Xeon).", "r²SCAN relaxation of the superlattice in VASP (128 atoms): 3,903 s on 60 vCPUs (AMD EPYC)."]}